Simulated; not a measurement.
{"formula": "TbAsSe", "space_group": "Pnma", "property": "lattice thermal conductivity", "of": {"temperature_K": 600}, "method": {"name": "the phonons' Boltzmann equation with three-phonon, four-phonon and isotope scattering but none by electrons, and wave-like tunnelling between branches, on forces from r²SCAN", "program": "Our DFT code, phono3py 4.13 and FourPhonon 1.3, with our own scripts for the force constants", "known_error": "In our test of r²SCAN near 300 K on 44 crystals that are bonded in three dimensions, it lay typically 13% above single crystals' measured values and 50% above polycrystals', and one in ten was off by a factor of 2. None of those was a metal or a magnet, or held hydrogen."}, "notes": ["The crystal is taken as perfectly ordered, and any mixing of its elements on one kind of site, as in a solid solution, would usually lower the conductivity, and greatly if their masses differ widely.", "The conductivity is a mean over directions, for the perfect lattice as it is at 0 K, whether or not that survives to this temperature.", "The force constants were fitted to the forces in 118 randomly displaced supercells, without the long-range forces of Born charges, which need a gap.", "In r²SCAN the crystal has no gap, or one of under 0.1 eV. Heat that electrons carry, which is most of a good metal's, is left out, and so is their scattering of phonons. In our test, InAs, InSb and black phosphorus, whose calculated gaps are under 0.1 eV, came within 13% of their measured conductivities. Cu, TiC and θ-TaN came within 15% of the lattice's part in published calculations that have that scattering, but W was 4 times as high. Al was about 2 to 3.5 times as high as published even without it. TiN, HfN, TaC and NbC, which were checked for their high values, were 4 to 9 times as high as published lattice parts.", "The strongest bonds set the cubic forces' share, which says little of a loosely held atom.", "The carriers' medians are weighted by the heat that each mode carries, and that of the free path needn't be the product of the other two. These medians follow whichever modes still carry the heat, so more scattering can raise them.", "The carriers' speed along a direction is only its part that way, and the figures that name no direction are of the mean.", "Branches are counted from the lowest at each wavevector.", "The phonons' mesh has 765 wavevectors, and a listed mode's share of the heat is that of all its equivalent wavevectors together. The modes nearest Γ also stand for the longer waves that the mesh misses, so their shares, and those of the lowest frequencies, depend on the mesh.", "Tunnelling between branches is in the conductivity, and is left out of the shares of the heat and of the medians.", "The 4f levels of Tb, which scatter phonons and hold heat in a real crystal, are left out.", "The heat capacity and the diffusivity too are the vibrations' alone.", "The supercells' electrons are smeared by 0.2 eV, which weakens any anomaly that comes from the Fermi surface.", "Wavevectors q are in the reciprocal axes of the conventional cell.", "Our tests of these vibrations against measurement had no crystal with a partly filled 4f shell in the core.", "The remaining notes are on the crystal's structure and ground state.", "Tb is calculated as trivalent, with its 4f electrons held in the core, so their moment and levels are left out. Its PAW file is pslibrary's, regenerated with an added f projector that was set by agreement with VASP."], "caution": "Some of these results are doubtful; see the notes after them.", "values": {"conductivity_W_per_m_K": 2.8, "conductivity_by_axis_W_per_m_K": {"a": 1.5, "b": 3.7, "c": 3.2}, "isotopically_pure_conductivity_W_per_m_K": 2.8, "conductivity_in_100_nm_grains_W_per_m_K": 2.4, "conductivity_by_axis_within_one_100_nm_grain_W_per_m_K": {"a": 1.2, "b": 3.2, "c": 2.8}, "frequency_below_which_heat_is_carried_in_100_nm_grains_cm-1": {"50%": 81, "90%": 146}, "percent_of_heat_by_the_lowest_three_branches_in_100_nm_grains": 29, "lattice_thermal_diffusivity_mm2_per_s": 1.5, "isochoric_heat_capacity_MJ_per_m3_K": 1.82, "heat_carriers": {"median_free_path_nm": 9.0, "median_speed_km_per_s": 2.1, "median_lifetime_ps": 4.5, "percent_of_heat_capacity_that_carries_half_the_heat": 4.4}, "heat_carriers_along_the_best_direction": {"median_speed_km_per_s": 1.6, "median_lifetime_ps": 4.4, "percent_of_heat_capacity_that_carries_half_the_heat": 3.3}, "heat_carriers_along_the_worst_direction": {"median_speed_km_per_s": 1.6, "median_lifetime_ps": 5.5, "percent_of_heat_capacity_that_carries_half_the_heat": 0.61}, "frequency_below_which_heat_is_carried_cm-1": {"50%": 75, "90%": 139}, "percent_of_heat_by_frequency_cm-1": {"0 to 40": 23, "40 to 60": 15, "60 to 80": 16, "80 to 100": 16, "100 to 120": 15, "120 to 140": 5, "140 to 160": 3, "160 to 180": 3, "over 180": 4}, "percent_of_heat_by_branch": {"1": 11, "2": 11, "3": 12, "4": 5, "5": 10, "6": 5, "7 to 36": 46}, "modes_that_carry_the_most_heat": [{"branch": 3, "at": "q = (0, 1/17, 0)", "equivalent_wavevectors": 2, "frequency_cm-1": 23, "speed_km_per_s": 4.5, "lifetime_ps": 32, "percent_of_heat": 1.6}, {"branch": 3, "at": "q = (0, 0, 1/15)", "equivalent_wavevectors": 2, "frequency_cm-1": 24, "speed_km_per_s": 4.3, "lifetime_ps": 30, "percent_of_heat": 1.5}, {"branch": 5, "at": "q = (1/3, 1/17, 1/15)", "equivalent_wavevectors": 8, "frequency_cm-1": 43, "speed_km_per_s": 4.2, "lifetime_ps": 8.7, "percent_of_heat": 1.4}, {"branch": 5, "at": "q = (1/3, 1/17, 0)", "equivalent_wavevectors": 4, "frequency_cm-1": 34, "speed_km_per_s": 4.0, "lifetime_ps": 13, "percent_of_heat": 1.1}, {"branch": 3, "at": "q = (1/3, 0, 0)", "equivalent_wavevectors": 2, "frequency_cm-1": 27, "speed_km_per_s": 4.0, "lifetime_ps": 20, "percent_of_heat": 1.1}, {"branch": 5, "at": "q = (1/3, 0, 1/15)", "equivalent_wavevectors": 4, "frequency_cm-1": 35, "speed_km_per_s": 3.9, "lifetime_ps": 13, "percent_of_heat": 1.1}, {"branch": 3, "at": "q = (0, 1/17, 1/15)", "equivalent_wavevectors": 4, "frequency_cm-1": 36, "speed_km_per_s": 4.7, "lifetime_ps": 9.6, "percent_of_heat": 1.0}, {"branch": 1, "at": "q = (1/3, 1/17, 1/15)", "equivalent_wavevectors": 8, "frequency_cm-1": 24, "speed_km_per_s": 2.4, "lifetime_ps": 18, "percent_of_heat": 0.9}], "heat_capacity_weighted_anharmonic_linewidth_percent_of_frequency": 1.7, "cubic_forces_at_classical_thermal_displacements_percent_of_harmonic": 24, "four_phonon_percent_of_heat_carrying_phonons_scattering": 14, "tunnelling_percent_of_conductivity": 5}, "structure": {"cell": {"a": 17.548, "b": 3.9, "c": 3.949}, "sites": [["Tb", "4c", 0.1397, 0.25, 0.2331], ["As", "4c", 0.0019, 0.25, 0.7105], ["Se", "4c", 0.3126, 0.25, 0.2355]], "relaxed_in": "r²SCAN", "starting_structure": "a calculated one from the Materials Project"}, "ground_state": {"method": "r²SCAN", "program": "our DFT code", "energy_above_hull_meV_per_atom": 0, "magnetic_order_without_4f_moments": "none"}, "notes_on_the_results": {"notes": ["The conductivity would be 22% higher without four-phonon scattering, and 3% lower in the relaxation-time approximation.", "Our own correction for the longest sound waves, which phono3py's mesh samples poorly, gives 6% of the conductivity.", "The grains' walls are taken to scatter every phonon. The conductivity in grains includes 0.15 W/(m K) of tunnelling, which was calculated again with the walls' scattering added to the modes' widths. The values by axis within one grain include tunnelling.", "Tunnelling isn't calculated again for the mean values without four-phonon scattering and with one isotope of each element, but is held at 0.15 W/(m K).", "By the fitted force constants, the lowest optical mode at Γ is 40 cm⁻¹, moving the atoms mostly along b, with 66% of its kinetic energy on Tb and 34% on Se; and the lowest mode of the waves that double the cell, at q = (1/2, 0, 0), is 22 cm⁻¹, moving the atoms mostly along b, with 52% of its kinetic energy on Tb, 25% on Se and 22% on As. Under 40 cm⁻¹ the fit can be off by tens of cm⁻¹, and can hide a weak instability. A mode can be low because its atoms are heavy, so these shares needn't show which atom is held most loosely.", "A separate calculation of its harmonic spectrum, by frozen waves, found no imaginary mode at its own wavevectors.", "The remaining notes are on the crystal's structure and ground state.", "The ground state's bands, in r²SCAN, touch or overlap only slightly, and that functional can close a real gap."]}, "run_times": {"this_property": ["Drawing of randomly displaced supercells: 2 s on 4 vCPUs (Intel Xeon).", "Our DFT code, r²SCAN single point, 122 runs: from 24 s (36 atoms, 30 k-points) to 2.1 min (60 atoms, 36 k-points) on 16 vCPUs (AMD EPYC), summing to 2.4 h.", "phono3py and FourPhonon, phonon Boltzmann transport with three-phonon scattering and randomly sampled four-phonon processes, after a fit of force constants to given forces (12 atoms, 765 three-phonon q-points): 4.2 min on 16 vCPUs (AMD EPYC).", "Together these used 39 vCPU-hours."]}}